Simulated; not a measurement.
{"formula": "Fe(N2H5)2(SO4)2", "space_group": "P-1", "property": "relaxed structure and formation energy", "method": {"name": "r²SCAN+U+rVV10 (U = 2.5 eV on Fe)", "program": "dft", "known_error": "On molecular and organic crystals with hydrogen in our tests, none with a Hubbard U, it put 14 formation energies 0.1 eV per atom below their measured enthalpies, and made volumes 5% too small, on average. Its competing phases and elements may have used one too. Put on one zero, their energies agreed within 0.13 meV per atom in nine of ten, but about one magnetic run in fifty ended in another state."}, "notes": ["The hull is built from a list of measured and predicted phases of these elements, in the same method. Most of those were relaxed by a learned potential and then loosely by DFT, which in a few left the potential's cell as it was.", "The energies of the metals with a U, and of O₂, F₂ and Cl₂, each have a shift that is fitted to measured formation enthalpies.", "The formation energy leaves out zero-point energy, which matters with so much hydrogen, and in our tests those of compounds rich in N–H bonds lay 0.06 to 0.19 eV per atom below their measured enthalpies.", "A label such as N1 counts that element's sites, in the structure's order.", "Our list of phases has no other structure of this formula, so none was compared.", "Its gap is called direct or indirect in the zone of the magnetic cell, which is twice as large as the crystal's primitive cell and folds its bands.", "In our tests on oxides, the gap in r²SCAN with a U missed measured ones by 0.5 eV on average, and was about as often too wide as too narrow.", "r²SCAN+U+rVV10 can choose the wrong magnetic order, or give one to a crystal that really has none."], "caution": "Some of these results are doubtful; see the notes after them.", "values": {"formation_energy_eV_per_atom": -0.916, "energy_above_hull_meV_per_atom": 88, "band_gap_eV": 3.58, "gap_is_direct": true, "least_direct_gap_eV": 3.58, "density_g_per_cm3": 2.44, "volume_Å3_per_atom": 8.54, "magnetic_order": "antiferromagnetic", "kind_of_order_is_decided_in_this_method": true, "net_moment_μB_per_formula_unit": 0.0, "dimensions_of_bonding": 1, "is_polar": false, "nearest_neighbours_Å": {"N–H": 1.02, "S–O": 1.48, "Fe–O": 2.1}, "neighbours": {"Fe": "4 O (2 at 2.10 and 2 at 2.16 Å) and 2 N at 2.18 Å [FeO₄N₂ octahedron, angles 85 to 95°]", "N1": "2 H at 1.02 and 1.03 Å (105° apart), 1 N at 1.44 Å and 1 Fe at 2.18 Å (N–N–Fe 116°)", "N2": "3 H (1 at 1.02, 1 at 1.03 and 1 at 1.04 Å) and 1 N at 1.44 Å", "H1, H4 and H5": "1 N at 1.03 to 1.04 Å, facing 1 O at 1.75 to 1.89 Å (N–H···O 154 to 168°)", "H2 and H3": "1 N at 1.02 Å, facing 1 O at 2.12 to 2.20 Å (N–H···O 136 to 139°)", "S": "4 O (2 at 1.48 and 2 at 1.49 Å)", "O1 and O4": "1 S at 1.49 Å and 1 Fe at 2.10 to 2.16 Å (S–O–Fe 128 to 142°)", "O2 and O3": "1 S at 1.48 Å"}, "lowest_mixture_of_other_formulas": [{"formula": "(NH4)2SO4", "space_group": "Pna2_1", "share_of_atoms": 0.75, "formation_energy_eV_per_atom": -0.934, "structure_is_from": "the Materials Project"}, {"formula": "FeSO4", "space_group": "Cmcm", "share_of_atoms": 0.155, "formation_energy_eV_per_atom": -1.631, "structure_is_from": "the Materials Project"}, {"formula": "N2", "share_of_atoms": 0.06}, {"formula": "Fe2O3", "space_group": "R-3c", "share_of_atoms": 0.028, "formation_energy_eV_per_atom": -1.715, "structure_is_from": "the Materials Project"}, {"formula": "Fe3S4", "space_group": "R-3m", "share_of_atoms": 0.007, "formation_energy_eV_per_atom": -0.435, "structure_is_from": "the Materials Project"}], "energy_above_that_mixture_meV_per_atom": 88}, "measured": ["Measured at 120 K: a = 5.331 Å, b = 5.821 Å, c = 7.384 Å, α = 92.03°, β = 103.31° and γ = 99.24° (Srinivasan et al., Acta Crystallographica E, 2007; COD 2212046). The relaxed volume is 2.7% smaller. In the measured cell, the relaxed fractional coordinates put every atom but H within 0.09 Å of its measured place, and every H within 0.29 Å. A measured place of H is often rough, above all where it was found with X-rays, which hardly see H and put it too near the atom that it is bonded to.", "Measured: volume 8.78 Å³/atom (120 K, diffraction)."], "structure": {"cell": {"a": 5.353, "b": 5.735, "c": 7.339, "alpha": 93.1, "beta": 105.19, "gamma": 99.14}, "sites": [["Fe", "1a", 0, 0, 0], ["N", "2i", 0.0661, 0.8288, 0.2617], ["N", "2i", 0.2573, 0.6737, 0.2873], ["H", "2i", 0.1053, 0.274, 0.7304], ["H", "2i", 0.1271, 0.9434, 0.3826], ["H", "2i", 0.2064, 0.5451, 0.1752], ["H", "2i", 0.2751, 0.5969, 0.4144], ["H", "2i", 0.4351, 0.7776, 0.2903], ["S", "2i", 0.3656, 0.7455, 0.7799], ["O", "2i", 0.178, 0.7244, 0.8984], ["O", "2i", 0.3052, 0.5267, 0.6477], ["O", "2i", 0.3411, 0.9534, 0.6708], ["O", "2i", 0.3618, 0.2338, 0.095]], "relaxed_in": "r²SCAN+U+rVV10 (U = 2.5 eV on Fe)", "before_relaxation": {"source": "a measured one from the Crystallography Open Database", "space_group": "P-1", "cell": {"a": 5.331, "b": 5.821, "c": 7.384, "alpha": 92.03, "beta": 103.31, "gamma": 99.24}, "sites": [["Fe", "1a", 0, 0, 0], ["N", "2i", 0.066, 0.8262, 0.2599], ["N", "2i", 0.2501, 0.6658, 0.2854], ["H", "2i", 0.077, 0.249, 0.735], ["H", "2i", 0.129, 0.921, 0.35], ["H", "2i", 0.188, 0.558, 0.204], ["H", "2i", 0.281, 0.597, 0.39], ["H", "2i", 0.391, 0.744, 0.293], ["S", "2i", 0.367, 0.7534, 0.781], ["O", "2i", 0.1777, 0.7326, 0.8976], ["O", "2i", 0.3068, 0.5394, 0.653], ["O", "2i", 0.3441, 0.9589, 0.6715], ["O", "2i", 0.3609, 0.228, 0.0944]]}}, "notes_on_the_results": {"notes": ["One compound that might be among its lowest competing phases, Fe₇S₈ (from the Materials Project, space group P3_121, with 45 atoms in its primitive cell), went uncalculated, so the energy above the hull may be too low.", "DFT reaches this structure both by itself and after a learned potential has taken the relaxation's first steps. No distortion of lower symmetry was looked for, except any that an order of spins or orbitals brings, so the crystal may be unstable against one.", "The strongest bonds, judged by their lengths, form chains, and the shortest contact between those is H–O at 1.75 Å. Between atoms other than H it is N–O at 2.71 Å.", "The formation energy is relative to Fe's fitted energy, N₂ molecules, H₂ molecules, orthorhombic S₈ and O₂'s fitted energy.", "Occupations of the d shells' natural orbitals, out of 1 for each spin, with U = 2.5 eV on Fe: Fe, majority 1.00 × 3, 0.99 × 2 and minority 0.98, 0.12, 0.08, 0.03, 0.02.", "The electrons with a U may settle in several states, and this is the lowest that a search found in this cell."]}, "run_times": {"relaxation_and_ground_state": ["The learned potential PET-OMat, first guess at the structure, which DFT may not use (25 atoms): 23 s on 4 vCPUs (AMD EPYC).", "r²SCAN+U+rVV10 single point, 19 runs: from 5 s (25 atoms, 48 k-points, light settings) to 27 s (25 atoms, 48 k-points, spin-polarised) on 16 vCPUs (AMD EPYC), summing to 4.0 min.", "r²SCAN+U+rVV10 search for the lowest filling of the orbitals, 2 runs (25 atoms, 12 k-points, spin-polarised, light settings): 32 to 66 s each on 4 vCPUs (AMD EPYC).", "r²SCAN+U+rVV10 search for the lowest filling of the orbitals (50 atoms, 8 k-points, spin-polarised, light settings): 24 s on 16 vCPUs (AMD EPYC).", "r²SCAN+U+rVV10 relaxation, 4 runs (spin-polarised): from 19 s (25 atoms, 32 k-points, 8 steps) to 66 s (50 atoms, 96 k-points, 2 steps) on 16 vCPUs (AMD EPYC), summing to 2.7 min.", "r²SCAN+U+rVV10 single point with band energies, 2 runs (50 atoms, 96 k-points, spin-polarised): 38 s (bands at 36 k-points) and 70 s (bands at 116 k-points) on 16 vCPUs (AMD EPYC).", "Together these used 2.5 vCPU-hours."]}}